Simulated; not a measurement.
{"formula": "C7H16N6O3", "space_group": "P-1", "property": "orbital make-up of the electronic states", "method": {"name": "r²SCAN+rVV10, with Löwdin's projections of the states", "program": "our DFT code", "known_error": "In our tests on 61 crystals, our DFT code and VASP agreed within 0.05 eV on a centre and 1 point on a share nine times in ten, but another choice of orbitals often changes a share by 10 to 60% of itself, and typically moves a centre by 0.1 eV, or by 0.3 for an early metal's d and 0.7 for a metal's p."}, "notes": ["Our DFT code projects the states on free atoms' orbitals, made orthogonal by Löwdin's method, and our own script averages over energy, so counts and shares are approximate.", "A shell's centre is the mean energy of the middle 80% of its filled states, over all its element's atoms, and its marks are the means around their 10% and 90% points. Its count includes its share of the bonds, so a formally empty shell has one too.", "Energies are from the valence-band top, and states are counted down to −12 eV. A shell may have gaps between its marks, so its centre is a mean and needn't be a level. Weight in a distant band can pull a mark far out, and the centre too.", "The shares of the highest filled and the lowest empty state are means over any states that are degenerate with them. Those within 0.3 eV can differ, since a flatter band nearby can outweigh that state.", "The rest of the states lies in shells that aren't named, such as most elements' outer s, or in no orbital, as between the atoms.", "The remaining notes are on the crystal's structure and ground state.", "In a crystal of molecules, the gap in r²SCAN+rVV10 was typically 35 to 45% narrower than by G₀W₀ in our tests."], "caution": "Some of these results are doubtful; see the notes after them.", "values": {"filled_shells": {"C 2p": {"electrons_per_atom": 2.6, "centre_eV": -5.94, "lower_mark_eV": -9.5, "upper_mark_eV": -2.1}, "H 1s": {"electrons_per_atom": 0.5, "centre_eV": -7.04, "lower_mark_eV": -10.1, "upper_mark_eV": -4.3}, "O 2p": {"electrons_per_atom": 4.9, "centre_eV": -4.67, "lower_mark_eV": -8.6, "upper_mark_eV": -2.1}, "N 2p": {"electrons_per_atom": 3.6, "centre_eV": -5.54, "lower_mark_eV": -10.4, "upper_mark_eV": -0.8}}, "shares_within_0.3_eV_of_the_valence_band_top_percent": {"N 2p": 64, "C 2p": 27, "O 2p": 5, "H 1s": 2, "the rest": 2}, "shares_within_0.3_eV_of_the_conduction_band_bottom_percent": {"C 2p": 56, "N 2p": 23, "O 2p": 7, "H 1s": 7, "the rest": 7}, "shares_of_the_highest_filled_state_percent": {"N 2p": 66, "C 2p": 27, "O 2p": 4, "H 1s": 1, "the rest": 2}, "shares_of_the_lowest_empty_state_percent": {"C 2p": 55, "N 2p": 22, "H 1s": 9, "O 2p": 7, "the rest": 7}}, "structure": {"cell": {"a": 7.177, "b": 7.561, "c": 11.086, "alpha": 103.5, "beta": 100.42, "gamma": 111.55}, "sites": [["C", "2i", 0.0641, 0.0814, 0.3032], ["C", "2i", 0.0695, 0.9489, 0.8214], ["C", "2i", 0.1146, 0.811, 0.8738], ["C", "2i", 0.1855, 0.1359, 0.9216], ["C", "2i", 0.2068, 0.7644, 0.4461], ["C", "2i", 0.3161, 0.7741, 0.5773], ["C", "2i", 0.4335, 0.2494, 0.1405], ["H", "2i", 0.0569, 0.6507, 0.8287], ["H", "2i", 0.095, 0.3212, 0.8553], ["H", "2i", 0.1572, 0.3888, 0.371], ["H", "2i", 0.2052, 0.6646, 0.6091], ["H", "2i", 0.245, 0.0551, 0.5188], ["H", "2i", 0.2516, 0.2917, 0.4824], ["H", "2i", 0.2331, 0.6743, 0.2118], ["H", "2i", 0.2491, 0.4294, 1.0148], ["H", "2i", 0.2148, 0.2427, 0.686], ["H", "2i", 0.305, 0.7722, 0.1071], ["H", "2i", 0.3518, 0.3019, 0.2042], ["H", "2i", 0.377, 0.9231, 0.6492], ["H", "2i", 0.4445, 0.731, 0.5712], ["H", "2i", 0.453, 0.2925, 0.728], ["H", "2i", 0.4585, 0.6225, 0.8789], ["H", "2i", 0.5213, 0.1809, 0.1867], ["O", "2i", 0.1363, 0.6089, 0.3496], ["O", "2i", 0.3239, 0.6827, 0.1557], ["O", "2i", 0.3401, 0.279, 0.6563], ["N", "2i", 0.0659, 0.9151, 0.3197], ["N", "2i", 0.1728, 0.2682, 0.3903], ["N", "2i", 0.1856, 0.9297, 0.4369], ["N", "2i", 0.2072, 0.3235, 0.9266], ["N", "2i", 0.2459, 0.9007, 0.993], ["N", "2i", 0.2889, 0.0999, 0.02]], "relaxed_in": "r²SCAN+rVV10", "starting_structure": "a measured one from the Crystallography Open Database"}, "ground_state": {"method": "r²SCAN+rVV10", "program": "our DFT code", "energy_above_hull_meV_per_atom": 155, "magnetic_order": "none"}, "notes_on_the_results": {"notes": ["What a shell has below the lowest energy that is counted, as in the 2s bands of N, O and F, is left out, so its count can be short. That limit may run through a band here, so the marks and centres of H 1s and N 2p may depend on it.", "The remaining notes are on the crystal's structure and ground state.", "Its volume ends 8% smaller than in the measured structure from which it began. The calculation leaves out thermal and zero-point expansion."]}, "run_times": {"this_property": ["Our DFT code, r²SCAN+rVV10 single point with density of states (64 atoms, 48 k-points, 486-point k-mesh for the density of states): 5.5 min on 16 vCPUs (Intel Xeon)."]}}